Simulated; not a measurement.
{"formula": "Zr(Se2O5)(SeO4)", "space_group": "Cc", "property": "band gap under pressure", "method": {"name": "r²SCAN, from cells of slightly less and more volume with the shape and atoms relaxed, at 0 K", "program": "dft", "known_error": "In our tests of r²SCAN on nine mostly stiff crystals without moments, the gap's dE/d ln V was on average 1.0 eV from the measured one and its dE/dP 7 meV per GPa, though a soft crystal's error per GPa can be many times that."}, "notes": ["The remaining notes are on the crystal's structure and ground state.", "The gap in r²SCAN is typically 20 to 30% too narrow, by our tests."], "caution": "Some of these results are doubtful; see the notes after them.", "values": {"gap_slope_with_pressure_meV_per_GPa": 46.7, "gap_slope_with_log_volume_eV": -1.74, "least_direct_gap_slope_with_log_volume_eV": -0.98, "hydrostatic_bulk_modulus_GPa": 37.2}, "structure": {"cell": {"a": 14.005, "b": 7.192, "c": 9.847, "beta": 123.63}, "sites": [["Zr", "4a", 0, 0.1947, 0], ["Se", "4a", 0.066, 0.3986, 0.7338], ["Se", "4a", 0.2775, 0.0354, 0.7988], ["Se", "4a", 0.325, 0.4135, 0.6572], ["O", "4a", 0.0509, 0.3717, 0.1999], ["O", "4a", 0.0808, 0.3605, 0.913], ["O", "4a", 0.1483, 0.0429, 0.1435], ["O", "4a", 0.1897, 0.3477, 0.7655], ["O", "4a", 0.3239, 0.1631, 0.6848], ["O", "4a", 0.359, 0.1488, 0.323], ["O", "4a", 0.379, 0.3971, 0.5442], ["O", "4a", 0.4563, 0.2101, 0.0881], ["O", "4a", 0.4438, 0.4769, 0.8362]], "relaxed_in": "r²SCAN", "starting_structure": "a calculated one from the Alexandria database"}, "ground_state": {"method": "r²SCAN", "program": "dft", "energy_above_hull_meV_per_atom": 39, "band_gap_eV": 3.82, "magnetic_order": "none"}, "notes_on_the_results": {"notes": ["With 2% less and more volume (steps of 0.02 in ln V), and the shape and atoms relaxed, the pressure changes by +0.77 and −0.72 GPa, which is a bulk modulus of 37.2 GPa. Each 1% of volume changes a by 0.08%, b by 0.42% and c by 0.42%, and the angles too.", "The r²SCAN gap changes by +33 meV when squeezed and by −37 meV when stretched, so dE/d ln V is −1.74 eV and dE/dP is 46.7 meV per GPa.", "The least direct gap changes by +17 meV when squeezed and by −22 meV when stretched, so its dE/d ln V is −0.98 eV and its dE/dP is 26.4 meV per GPa.", "A slope of under 1 eV in the volume is within the method's error, so even its sign is unsure."]}, "run_times": {"this_property": ["r²SCAN relaxation in a fixed cell, 9 runs (26 atoms, 108 k-points): from 51 s (5 steps) to 2.2 min (7 steps) on 16 vCPUs, summing to 13 min.", "r²SCAN single point with band energies, 3 runs (26 atoms, 30 k-points, bands at 37 k-points): 10 to 19 s each on 16 vCPUs, summing to 44 s.", "Together these used 3.7 vCPU-hours."]}}